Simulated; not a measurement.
{"formula": "LaYInAl", "space_group": "F-43m", "property": "orbital make-up of the electronic states", "method": {"name": "r²SCAN, with Löwdin's projections of the states", "program": "our DFT code", "known_error": "In our tests on 61 crystals, our DFT code and VASP agreed within 0.05 eV on a centre and 1 point on a share nine times in ten, but another choice of orbitals often changes a share by 10 to 60% of itself, and typically moves a centre by 0.1 eV, or by 0.3 for an early metal's d and 0.7 for a metal's p."}, "notes": ["Our DFT code projects the states on free atoms' orbitals, made orthogonal by Löwdin's method, and our own script averages over energy, so counts and shares are approximate.", "A shell's centre is the mean energy of the middle 80% of its filled states, over all its element's atoms, and its marks are the means around their 10% and 90% points. Its count includes its share of the bonds, so a formally empty shell has one too.", "Energies are from the Fermi level, and states are counted down to −12 eV, or −17 for La 5d, Y 4d, In 5s, In 5p and Al 3p. A shell may have gaps between its marks, so its centre is a mean and needn't be a level. Weight in a distant band can pull a mark far out, and the centre too.", "Densities of states are of both spins, and are converged to about 5%, except beside narrow peaks and in dips. Those at the Fermi level are averaged over about 0.1 eV, so beside a steep edge they take in its tail.", "The rest of the states lies in shells that aren't named, such as most elements' outer s, or in no orbital, as between the atoms. Most metals' empty p shells aren't projected on, so their neighbours' counts and shares take in part of that weight.", "The d shells of La and Y are wide enough to take in part of the neighbours' states, so their weight in the filled states and at the Fermi level can be too high.", "The f shell of La is empty in the free atom, so its count is mixed in from other states, and its weight in the filled states and at the Fermi level depends much on the projection.", "These states are calculated without spin–orbit coupling, which would split In 5p."], "structure": {"cell": {"a": 7.58}, "sites": [["La", "4a", 0, 0, 0], ["Y", "4b", 0.5, 0.5, 0.5], ["In", "4c", 0.25, 0.25, 0.25], ["Al", "4d", 0.75, 0.75, 0.75]], "relaxed_in": "r²SCAN", "starting_structure": "a calculated one from the Alexandria database"}, "values": {"filled_shells": {"La 5d": {"electrons_per_atom": 2.4, "centre_eV": -2.1, "lower_mark_eV": -5.3, "upper_mark_eV": -0.4}, "La 4f": {"electrons_per_atom": 0.2, "centre_eV": -1.08, "lower_mark_eV": -3.0, "upper_mark_eV": -0.2}, "Y 4d": {"electrons_per_atom": 1.9, "centre_eV": -1.82, "lower_mark_eV": -5.2, "upper_mark_eV": -0.3}, "In 5s": {"electrons_per_atom": 1.2, "centre_eV": -5.69, "lower_mark_eV": -6.7, "upper_mark_eV": -3.4}, "In 5p": {"electrons_per_atom": 2.0, "centre_eV": -1.91, "lower_mark_eV": -4.4, "upper_mark_eV": -0.7}, "Al 3p": {"electrons_per_atom": 2.0, "centre_eV": -1.76, "lower_mark_eV": -4.2, "upper_mark_eV": -0.6}}, "states_at_the_fermi_level_per_eV_per_atom": 0.4, "mean_states_per_eV_per_atom_in_ranges_from_the_fermi_level": {"−1.5 to 0 eV": 0.65, "−0.3 to 0 eV": 0.44, "0 to 0.3 eV": 0.38, "0 to 1.5 eV": 1.05}, "shares_at_the_fermi_level_percent": {"Y 4d": 31, "La 5d": 27, "Al 3p": 13, "In 5p": 11, "La 4f": 6, "In 5s": 3, "the rest": 9}, "states_at_the_fermi_level_per_eV_per_atom_of_its_element": {"La 5d": 0.43, "La 4f": 0.09, "Y 4d": 0.49, "In 5s": 0.054, "In 5p": 0.18, "Al 3p": 0.21}}, "ground_state": {"method": "r²SCAN", "program": "our DFT code", "energy_above_hull_meV_per_atom": 86, "magnetic_order": "none"}, "notes_on_the_results": {"notes": ["Within 1.5 eV of the Fermi level the density of states, per eV and atom and averaged over about 0.1 eV, is highest (2.11) at +0.90 eV. It stays above half of that from +0.58 to +1.18 eV. Within 1.5 eV of the Fermi level it is lowest (0.35) at +0.25 eV."]}, "run_times": {"this_property": ["Our DFT code, r²SCAN single point with density of states (4 atoms, 8×8×8 k-mesh, 15×15×15 k-mesh for the density of states): 22 s on 4 vCPUs (Intel Xeon)."]}}